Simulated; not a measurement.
{"film": "amorphous TiSi₂O₆", "guest": "V", "method": "Plane-wave PAW DFT in our DFT code, at Γ, in fixed periodic cells with one added atom of the guest. Many starts were proposed by a learned potential, and r²SCAN found every structure here, with a cutoff of 330 eV, coarse grids and a held total spin. Energies are single points at those structures, with a free spin and the program's search for lower electronic states, in r²SCAN, r²SCAN+rVV10 and PBEsol at 570 eV, and in HSE06 and DD-PBE0 at 510 eV. (The cutoffs are smooth, and the program's warnings quote their upper ends, 10% higher.) Another method may prefer another site, spin or path than r²SCAN's. DD-PBE0 is PBE0 with 1/ε∞ of exact exchange, here 0.37. A full shell with a wide gap was tested for a magnetic state only in r²SCAN. There is no spin–orbit coupling, and no thermal or zero-point term. A cell's highest filled and lowest empty Kohn–Sham levels are given where they lie at the guest, shifted for its images, which can put them outside the gap.", "cells": "The film is modelled by 5 periodic cells, with no surface, which were chosen from 8 for a low energy and a wide gap. They were quenched from the melt, with springs to keep hot anions from pairing: 3 by the learned potential NEP89, under 1 GPa, at a median of about 10 K/ps and 2 by the learned potential PET-MAD-S 1.6 at a median of about 300 K/ps. The learned potential PET-MAD-S 1.6 then annealed each briefly and kept whichever of 210 or more local disturbances lowered it, and r²SCAN+rVV10 relaxed it to zero stress. This record uses 2 of them.", "check_against_measurements": "We found no measured energy of solution or charge level to check these against. Ten ions' bonds in silica, two silicate glasses and As₂Se₃ were a mean of 3.7% from those in X-ray absorption, and mostly too long, which missed our mark of 3%. The measured ions have compensating charges nearby, which these lack, and six are in a glass of another composition.", "known_errors": "Cells scatter by a median 0.14 eV, and in 10 trials another seed's first search moved the stablest energy by a mean of 0.15 eV (each about 6% of a typical one), and at worst by 0.65 eV. In cells four times as large, 9 energies at charge +1 moved by a mean of 0.02 eV (about 1%), 16 at +2 by 0.10 eV (2%), and 10 at higher charges by 0.25 eV (5%), and at worst by 0.53 eV. About a tenth of charged sites have a potential that is centred away from the guest, and can be further off. VASP's r²SCAN, at the same structures, differed from 21 energies of solution by a mean of 0.04 eV (1.5%). A search twice as hard found a site over 0.1 eV lower for 16 of 81 charges, and ended that much higher for 3. Real films have rarer and deeper sites, and other defects, than a few small cells do, and their density may differ.", "film_alone": {"atoms_in_a_cell": {"O": 72, "Si": 24, "Ti": 12}, "density_g_per_cm3": 2.47, "r²SCAN_permittivity_at_Γ_as_a_median_of_three_cells": {"static": 5.7, "optical": 2.7}, "gap_at_Γ_eV": {"r²SCAN": 3.78, "r²SCAN+rVV10": 3.78, "PBEsol": 3.38, "HSE06": 5.08, "DD-PBE0": 7.1}}, "definitions": "An energy of solution is that of moving one atom from its own crystal (bcc V, relaxed in each semilocal method on a dense mesh), or from the vacuum, to the lowest site found in a cell. Any electrons go to or from the middle of that method's gap. A real contact sets another Fermi level, and each eV higher adds the charge × 1 eV, so a negative energy needn't mean that the metal dissolves. A charge is the whole cell's, and needn't be the guest's oxidation state. Its images are corrected by Kumagai and Oba's scheme. Charges from 0 to +3 were tried. A learned potential relaxed over 100 starts in a cell, in its voids and its bonds, and at each charge r²SCAN relaxed the lowest few and some others. In cell 1 r²SCAN also started from low sites found there for W, Fe and Au. In cell 2 r²SCAN also started from low sites found there for Sb, Pd and Sc. The guest replaces no atom, so a slow reaction with the film could end lower. A charge has values only if r²SCAN leaves no loose electron, hole or spin in the film in at least half of the cells, though the film's own bonds may take up or give a pair of electrons. A level under 0 or over the gap lies in a band. Two of the film's atoms count as bonded up to 0.33 Å over their covalent radii's sum, unless both are Si, Ge, B or P and they share two or more N, O or C neighbours. A bond is listed as broken or made only if their distance also changes by over 0.5 Å, and a metal's contacts with metals, Si or Ge aren't listed.", "stablest_charge_at_mid-gap": {"r²SCAN": "+2", "r²SCAN+rVV10": "+2", "PBEsol": "+3", "HSE06": "+3", "DD-PBE0": "+3"}, "its_mean_energy_of_solution_eV": {"from_its_crystal": {"r²SCAN": -2.0, "r²SCAN+rVV10": -2.04, "PBEsol": -0.88}, "from_the_free_atom": {"r²SCAN": -6.65, "r²SCAN+rVV10": -6.95, "PBEsol": -6.85, "HSE06": -6.42, "DD-PBE0": -6.77}}, "references'_moments_μB": {"the_free_atom": 5.0}, "mean_charge_levels_over_the_valence_edge_eV": {"r²SCAN": {"+3/+2": 1.89}, "r²SCAN+rVV10": {"+3/+2": 1.88}, "PBEsol": {"+3/+2": 1.8}, "HSE06": {"+3/+2": 2.62}, "DD-PBE0": {"+3/+2": 3.7}}, "methods_agree_on": {"the_stablest_charge": false, "the_sign_from_its_crystal": true, "the_sign_from_the_free_atom": true}, "by_charge": {"+2": {"mean_from_its_crystal_eV": {"r²SCAN": -2.0, "r²SCAN+rVV10": -2.04, "PBEsol": -0.77}, "mean_from_the_free_atom_eV": {"r²SCAN": -6.65, "r²SCAN+rVV10": -6.95, "PBEsol": -6.74, "HSE06": -6.34, "DD-PBE0": -6.63}, "r²SCAN_lowest_sites": {"cell 1": {"from_its_crystal_eV": -2.3, "charge_correction_in_that_eV": 0.96, "film's_bonds_changed": {"broken": {"Si–O": 1, "Ti–O": 3}, "made": {"Ti–O": 3}}, "neighbours_Å": "O 1.94, O 1.97, O 2.02, O 2.06, O 2.09, O 2.16", "guest's_Bader_charge_e": 1.81, "cell's_moment_μB": 3.0, "guest's_Hirshfeld_moment_μB": 2.08, "highest_filled_level": {"over_the_film's_valence_edge_eV": 1.53, "share_on_the_guest": 0.7}, "atoms_within_3.6_Å_of_the_guest_xyz": "O -1.92 -0.27 0.04; O 0.16 -0.68 1.84; O -0.01 0.73 -1.88; O 0.25 -1.98 -0.51; O -0.01 1.99 0.64; O 2.16 0.02 0.01; Ti 1.93 -1.84 0.30; Ti -0.17 2.59 -1.21; Ti -0.16 0.20 3.28; Ti -3.10 0.15 1.19; Si 0.72 2.79 1.84; Ti -0.97 -2.91 -1.54; O -1.95 2.65 -1.25; Si 3.37 0.75 -0.86"}, "cell 2": {"from_its_crystal_eV": -1.7, "charge_correction_in_that_eV": 1.06, "film's_bonds_changed": "none", "neighbours_Å": "O 2.01, O 2.13, O 2.13, O 2.14, O 2.27, O 2.38", "guest's_Bader_charge_e": 1.58, "cell's_moment_μB": 3.0, "guest's_Hirshfeld_moment_μB": 2.6, "highest_filled_level": {"over_the_film's_valence_edge_eV": 1.53, "share_on_the_guest": 0.82}, "atoms_within_3.6_Å_of_the_guest_xyz": "O -1.56 -0.60 1.11; O 1.62 1.17 -0.72; O -0.45 1.68 1.23; O -0.85 1.29 -1.48; O 1.87 -0.45 1.19; O 0.96 -1.30 -1.74; Si 0.67 1.71 -1.98; Si 2.51 0.99 0.67; Ti -2.22 1.17 1.75; O 1.63 -2.86 0.32; Si 0.61 2.88 1.57; Si 2.10 -2.06 1.66; Si 2.10 -2.37 -1.15; O 2.05 2.15 1.68; O -3.08 1.63 0.29; O 1.03 0.85 -3.28; Si -2.43 -1.49 2.16"}}}, "+3": {"mean_from_its_crystal_eV": {"r²SCAN": -1.99, "r²SCAN+rVV10": -2.03, "PBEsol": -0.88}, "mean_from_the_free_atom_eV": {"r²SCAN": -6.64, "r²SCAN+rVV10": -6.95, "PBEsol": -6.85, "HSE06": -6.42, "DD-PBE0": -6.77}, "r²SCAN_lowest_sites": {"cell 1": {"from_its_crystal_eV": -1.93, "charge_correction_in_that_eV": 2.2, "film's_bonds_changed": {"broken": {"Si–O": 1, "Ti–O": 3}, "made": {"Ti–O": 3}}, "neighbours_Å": "O 1.84, O 1.91, O 2.00, O 2.05, O 2.11, O 2.13", "guest's_Bader_charge_e": 2.0, "cell's_moment_μB": 2.0, "guest's_Hirshfeld_moment_μB": 1.66, "highest_filled_level": {"over_the_film's_valence_edge_eV": 0.12, "share_on_the_guest": 0.7}, "lowest_empty_level": {"over_the_film's_valence_edge_eV": 1.18, "share_on_the_guest": 0.62}, "atoms_within_3.6_Å_of_the_guest_xyz": "O -1.83 -0.21 0.02; O 0.23 -0.62 1.80; O 0.05 0.83 -1.82; O 0.27 -1.96 -0.52; O 0.09 2.04 0.53; O 2.13 -0.01 -0.05; Ti 1.98 -1.88 0.21; Ti -0.14 2.75 -1.26; Ti -3.04 0.21 1.20; Ti -0.08 0.26 3.27; Ti -0.93 -2.91 -1.59; Si 0.75 2.85 1.79; O -1.90 2.74 -1.25; Si 3.37 0.75 -0.88; O -2.09 0.75 2.83; Si 0.07 1.09 -3.43"}, "cell 2": {"from_its_crystal_eV": -2.05, "charge_correction_in_that_eV": 1.78, "film's_bonds_changed": {"broken": {"Ti–O": 1}, "made": {"Ti–O": 4}}, "neighbours_Å": "O 1.79, O 2.02, O 2.07, O 2.08, O 2.13", "guest's_Bader_charge_e": 1.93, "cell's_moment_μB": 2.0, "guest's_Hirshfeld_moment_μB": 1.79, "highest_filled_level": {"over_the_film's_valence_edge_eV": 0.5, "share_on_the_guest": 0.7}, "lowest_empty_level": {"over_the_film's_valence_edge_eV": 1.77, "share_on_the_guest": 0.4}, "atoms_within_3.6_Å_of_the_guest_xyz": "O -0.02 1.04 -1.46; O 0.24 -1.83 -0.83; O -1.77 -1.03 0.29; O 0.07 -0.80 1.92; O 0.51 1.61 1.30; Si -1.50 -1.33 1.88; O 2.42 -0.57 -1.46; Ti 1.37 0.47 2.69; Si 1.65 -1.98 -1.65; Ti -1.62 -2.29 -1.28; Si 0.21 3.20 0.96; Ti 0.45 2.69 -2.09; O 2.84 -0.29 2.07"}}}}, "charges_with_no_value": {"0": "In r²SCAN an electron lies in the film, away from the guest, in most or all of the cells.", "+1": "In r²SCAN an electron lies in the film, away from the guest, in most or all of the cells."}, "doubts": ["The cells are too small for a higher charge, which may be stabler.", "Some of these results are doubtful; see the notes after them."], "notes_on_the_results": {"doubts": ["At charge +2 in cell 1, in PBEsol and DD-PBE0, much of the spin lies in the film, away from the guest.", "At charge +2 in cell 1, the state in DD-PBE0 has a moment of about 1 μB, but the structure was found with 3.", "At charge +2 in cell 1, the program questions the state or energy in DD-PBE0 (changed_orbitals).", "At charge +2, the cells' sites rank quite differently in DD-PBE0 than in r²SCAN, so the mean there is probably too high, and its levels unsure."]}, "run_times": ["the guest's starting places, by geometry alone, 2 runs: 8 to 11 s each on 4 vCPUs (AMD EPYC 9755).", "relaxations with a learned potential, and not DFT, 16 runs (109 atoms): 6 to 29 s each on one shared H100.", "relaxations at each charge, in r²SCAN at the searches' cutoff, in our DFT code, 2 runs (109 atoms): 118 to 155 s each on one H100.", "relaxations at each charge, in r²SCAN at the searches' cutoff, in our DFT code, 4 runs (109 atoms): 1,077 to 1,750 s each on 4 vCPUs (AMD EPYC 9755).", "single points in r²SCAN, then r²SCAN+rVV10, then PBEsol, with the search for lower states, in our DFT code, 6 runs (108 to 109 atoms): 96 to 432 s each on 8 vCPUs (AMD EPYC, AMD EPYC 9755).", "single points in HSE06, then DD-PBE0, with the search for lower states, in our DFT code, 2 runs (108 atoms): 19 to 23 s each on one H200.", "relaxations of the film with the guest taken out, in r²SCAN at the searches' cutoff, in our DFT code, 3 runs (108 atoms): 199 to 219 s each on 4 vCPUs (AMD EPYC 9755).", "single points in r²SCAN, with the search for lower states, in our DFT code, 2 runs (108 atoms): 156 to 222 s each on 8 vCPUs (AMD EPYC 9755).", "single points in HSE06, then DD-PBE0, with the search for lower states, in our DFT code, 4 runs (109 atoms): 29 to 113 s each on one H100.", "the free atom in r²SCAN, in our DFT code (1 atoms): 92 s on 8 vCPUs (AMD EPYC).", "the free atom in r²SCAN+rVV10, in our DFT code (1 atoms): 97 s on 8 vCPUs (AMD EPYC).", "the free atom in PBEsol, in our DFT code (1 atoms): 85 s on 8 vCPUs (AMD EPYC).", "the free atom in HSE06, in our DFT code (1 atoms): 114 s on 8 vCPUs (AMD EPYC).", "the free atom in DD-PBE0, in our DFT code (1 atoms): 309 s on 8 vCPUs (AMD EPYC 9755).", "the guest's own crystal, relaxed in r²SCAN, in our DFT code (1 atoms): 15 s on 8 vCPUs (AMD EPYC).", "the guest's own crystal, relaxed in r²SCAN+rVV10, in our DFT code (1 atoms): 14 s on 8 vCPUs (AMD EPYC).", "the guest's own crystal, relaxed in PBEsol, in our DFT code (1 atoms): 9 s on 8 vCPUs (AMD EPYC)."]}